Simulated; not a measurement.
{"formula": "ZnSnAs2", "space_group": "I-42d", "property": "band gap under pressure", "method": {"name": "r²SCAN+rVV10, from cells of slightly less and more volume with the shape and atoms relaxed, at 0 K", "program": "dft", "known_error": "In our tests of r²SCAN on nine mostly stiff crystals without moments, the gap's dE/d ln V was on average 1.0 eV from the measured one and its dE/dP 7 meV per GPa, though a soft crystal's error per GPa can be many times that."}, "notes": ["The remaining notes are on the crystal's structure and ground state.", "The ground state's two gaps alone don't show whether spin–orbit coupling has inverted the bands."], "caution": "Some of these results are doubtful; see the notes after them.", "values": {"gap_slope_with_pressure_meV_per_GPa": 76.5, "gap_slope_with_log_volume_eV": -4.96, "least_direct_gap_slope_with_log_volume_eV": -4.96, "hydrostatic_bulk_modulus_GPa": 64.9}, "measured": ["Measured: pressure slope of the gap 82 meV/GPa (absorption)."], "structure": {"cell": {"a": 5.84, "c": 11.715}, "sites": [["Zn", "4a", 0, 0, 0], ["Sn", "4b", 0, 0, 0.5], ["As", "8d", 0.2262, 0.25, 0.125]], "relaxed_in": "r²SCAN+rVV10", "starting_structure": "a measured one from the Crystallography Open Database"}, "ground_state": {"method": "r²SCAN+rVV10", "program": "dft", "energy_above_hull_meV_per_atom": 0, "band_gap_eV": 0.37, "band_gap_with_spin_orbit_eV": 0.27, "magnetic_order": "none"}, "notes_on_the_results": {"notes": ["With 1% less and more volume (steps of 0.01 in ln V), and the shape and atoms relaxed, the pressure changes by +0.66 and −0.63 GPa, which is a bulk modulus of 64.9 GPa. Each 1% of volume changes a by 0.34% and c by 0.32%.", "The r²SCAN+rVV10 gap changes by +49 meV when squeezed and by −50 meV when stretched, so dE/d ln V is −4.96 eV and dE/dP is 76.5 meV per GPa.", "The gap stays direct, so the least direct gap has nearly the same slope.", "Spin–orbit coupling may invert the bands, and these values, which leave it out, could then be far off.", "The remaining notes are on the crystal's structure and ground state.", "In r²SCAN+rVV10, a gap as narrow as this crystal's is often half the real one, or less."]}, "run_times": {"this_property": ["r²SCAN+rVV10 relaxation in a fixed cell, 5 runs (8 atoms, 200 k-points): from 8 s (1 step) to 27 s (2 steps) on 16 vCPUs, summing to 74 s.", "r²SCAN+rVV10 single point with band energies, 3 runs (8 atoms, 147 k-points, bands at 37 k-points): 16 s each on 4 vCPUs (AMD EPYC), summing to 48 s.", "Together these used 23 vCPU-minutes."]}}